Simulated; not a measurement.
{"formula": "SmTiO3", "space_group": "Pnma", "property": "effective masses", "method": {"name": "r²SCAN+U without spin–orbit coupling or phonons, as the bare bands' conductivity masses, averaged over each edge's carriers at 300 K", "program": "Our DFT code and BoltzTraP2 26.3.1"}, "notes": ["A carrier's mass is the harmonic mean over directions.", "The distance to the next band is the least at one k-point, among the states within 0.1 eV of the edge.", "A density-of-states mass is that of one band with both spins which would hold as many carriers.", "Real 4f levels, which are left out, can lie within the gap, and then take the place of a band edge.", "The moments are held in their order, which a real crystal may have lost at 300 K. Another order, even of nearly the same energy, can halve or double a heavy mass.", "These masses can depend strongly on the U, and with the same U two codes differed by a quarter in one of our tests. Real carriers in such a crystal may hop as small polarons, which are left out.", "Coordinates of k are in the reciprocal axes of the conventional cell.", "The remaining notes are on the crystal's structure and ground state.", "Sm is calculated as trivalent, with its 4f electrons held in the core, so their moment and levels are left out. Its PAW file is pslibrary's, regenerated with an added f projector that was set by agreement with VASP.", "Sm's empty 4f level may really lie below the conduction band, and narrow the gap.", "r²SCAN+U can choose the wrong magnetic order, or give one to a crystal that really has none.", "A U can give moments to a compound with one d electron that really has none, as it does the metal SrVO₃, and VO₂, whose ions really pair."], "caution": "Some of these results are doubtful; see the notes after them.", "values": {"electron_mass_mₑ": 2.7, "electron_masses_by_direction_mₑ": {"along c": 1.8, "along a": 3.4, "along b": 3.8}, "electron_density_of_states_mass_mₑ": 1.9, "effective_density_of_conduction_states_at_300_K_per_cm3": 6.5e+19, "conduction_bottom_at": "Γ", "distance_to_the_next_conduction_band_of_its_spin_eV": 0.22, "distance_to_the_conduction_bottom_of_the_other_spin_eV": 0.51, "hole_mass_mₑ": 8.8, "hole_masses_by_direction_mₑ": {"along b": 7.1, "along c": 8.5, "along a": 12}, "hole_density_of_states_mass_mₑ": 11, "effective_density_of_valence_states_at_300_K_per_cm3": 9.2e+20, "valence_top_at": "near k = (0.23, 0.21, 0.03)", "distance_to_the_next_valence_band_of_its_spin_eV": 0.0, "distance_to_the_valence_top_of_the_other_spin_eV": "over 3"}, "structure": {"cell": {"a": 5.774, "b": 7.699, "c": 5.422}, "sites": [["Sm", "4c", 0.0712, 0.25, 0.4787], ["Ti", "4a", 0, 0, 0], ["O", "4c", 0.4668, 0.25, 0.6108], ["O", "8d", 0.1937, 0.5524, 0.6955]], "relaxed_in": "r²SCAN+U (U = 1.4 eV on Ti)", "starting_structure": "a calculated one from the Materials Project"}, "ground_state": {"method": "r²SCAN+U", "program": "our DFT code", "energy_above_hull_meV_per_atom": 0, "magnetic_order_without_4f_moments": "ferromagnetic"}, "notes_on_the_results": {"notes": ["Holes, whose edge lies at a point near k = (0.23, 0.21, 0.03): 7.10 mₑ along b, 8.50 along c and 12.2 along a, with a harmonic mean of 8.81. Their density-of-states mass, that of one band with both spins which would hold as many carriers as all their valleys do, is 11.0 mₑ. At the edge's own wavevector, the next band of its spin lies 0.23 eV lower. Among the states within 0.1 eV of the edge, that vertical distance falls to zero. The other spin's edge lies about 3.12 eV lower.", "The gap of these bands, 1.10 eV, is well under HSE06's, 2.03, but HSE06 can overstate the gaps of such compounds, so either may be the nearer.", "The remaining notes are on the crystal's structure and ground state.", "The lowest calculated mixture of competing phases rests on the fitted energy of Ti, with which that metal's compounds are usually off by 0.1 eV for each of its atoms, and seldom by over 0.3. Alloys and other metal-rich compounds of Ti are left out in r²SCAN+U, and one of them might lower the mixture."], "on_the_method": {"known_error": "We have no test on magnets or on bands as narrow as its holes', whose masses depend strongly on the functional and the U, and whose real carriers often hop as small polarons."}}, "run_times": {"this_property": ["Our DFT code, r²SCAN+U single point with band energies, 7 runs (20 atoms, 160 k-points, spin-polarised): from 14 s (bands at 2 k-points) to 54 s (bands at 320 k-points) on 16 vCPUs (AMD EPYC), summing to 3.8 min.", "BoltzTraP2, band interpolation and Boltzmann transport (20 atoms, 7 bands, 603 irreducible k-points): 29 s on 4 vCPUs (Intel Xeon).", "Together these used 62 vCPU-minutes."]}}